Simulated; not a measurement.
{"formula": "C6H18Cl2O6P2Pd", "space_group": "Cc", "property": "refractive index and optical absorption", "method": {"name": "r²SCAN+rVV10 by independent particles, moved to HSE06's gap, without excitons, local fields, phonons or spin–orbit coupling", "program": "dft", "known_error": "In our tests on three crystals of molecules or rare-gas atoms the refractive index was 6 to 9% too high, partly because their relaxed cells are denser than the measured ones."}, "notes": ["If this gap lies between the filled and the empty d levels of Pd, excitations within that shell can absorb light far below it.", "The onsets rest on HSE06's gap, which is too narrow in such crystals, and leave out excitons, which lower a real edge and so take back much of that error, or reverse it. In our two tests, that gap lay 0.3 and 0.4 eV above the measured edge of absorption.", "Coordinates of k are in the reciprocal axes of the conventional cell.", "The remaining notes are on the crystal's structure and ground state.", "In a crystal of molecules, the gap in r²SCAN+rVV10 was typically 35 to 45% narrower than by G₀W₀ in our tests."], "values": {"refractive_index_at_long_wavelengths": 1.68, "electronic_permittivity": 2.84, "refractive_index_at_589_nm": 1.72, "refractive_index_at_589_nm_by_polarisation": {"at 40° from a": 1.64, "at 49° from c": 1.75, "along b": 1.76}, "birefringence_at_long_wavelengths": 0.098, "birefringence_at_589_nm": 0.117, "abbe_number": 30, "onset_of_direct_absorption_at_1_per_μm_eV": 4.57, "onset_above_band_gap_eV": 0.02, "onset_of_direct_absorption_at_10_per_μm_eV": 4.6, "direct_absorption_at_589_nm_per_μm": 0, "efficiency_of_an_ideal_solar_cell_0.5_μm_thick_by_direct_absorption_percent": 0.0}, "structure": {"cell": {"a": 6.647, "b": 16.565, "c": 13.106, "beta": 98.63}, "sites": [["Pd", "4a", 0.0029, 0.1072, 0.0045], ["H", "4a", 0.0401, 0.2643, 0.8569], ["H", "4a", 0.053, 0.2398, 0.7252], ["H", "4a", -0.0069, 0.3219, 0.528], ["H", "4a", 0.1384, 0.233, 0.567], ["H", "4a", 0.1698, 0.4859, 0.112], ["H", "4a", 0.1722, 0.3962, 0.7643], ["H", "4a", 0.2032, 0.3789, 0.1116], ["H", "4a", 0.2965, 0.0712, 0.3477], ["H", "4a", 0.2846, 0.1361, 0.8422], ["H", "4a", 0.3319, 0.064, 0.7467], ["H", "4a", 0.3522, 0.1977, 0.2551], ["H", "4a", 0.3958, 0.0149, 0.461], ["H", "4a", 0.4136, 0.3516, 0.8153], ["H", "4a", 0.4151, 0.1224, 0.4613], ["H", "4a", 0.3854, 0.4039, 0.6959], ["H", "4a", 0.4198, 0.4429, 0.1384], ["H", "4a", 0.4007, 0.2745, 0.9834], ["H", "4a", 0.4196, 0.1654, 0.7392], ["C", "4a", 0.0366, 0.2618, 0.5049], ["C", "4a", 0.2677, 0.4366, 0.0944], ["C", "4a", 0.323, 0.0709, 0.4321], ["C", "4a", 0.3372, 0.4018, 0.7715], ["C", "4a", 0.3907, 0.1166, 0.791], ["C", "4a", 0.4517, 0.2481, 0.2813], ["P", "4a", 0.2524, 0.3453, 0.3889], ["P", "4a", 0.4543, 0.4825, 0.9423], ["O", "4a", 0.0791, 0.4088, 0.3541], ["O", "4a", 0.1322, 0.0807, 0.471], ["O", "4a", 0.14, 0.2653, 0.4152], ["O", "4a", 0.2754, 0.4365, 0.9842], ["O", "4a", 0.3287, 0.3198, 0.2851], ["O", "4a", 0.3965, 0.4783, 0.8213], ["Cl", "4a", 0.0445, 0.2381, 0.0765], ["Cl", "4a", 0.2806, 0.0623, 0.127]], "relaxed_in": "r²SCAN+rVV10", "starting_structure": "a measured one from the Crystallography Open Database"}, "ground_state": {"method": "r²SCAN+rVV10", "program": "dft", "energy_above_hull_meV_per_atom": 162, "magnetic_order": "none"}, "notes_on_the_results": {"notes": ["Every transition is moved up by 1.02 eV, which makes the least direct gap 4.57 eV, as in HSE06. That is also its band gap, to within 0.02 eV.", "The transition across r²SCAN+rVV10's least direct gap, at the zone-boundary point k = (0.5, 0.5, −0.5), is weak: its Kane energy 2|p|²/m is 0.01 eV, as a mean over polarisations. The first transition at that point whose mean Kane energy is 1 eV or more lies 0.87 eV higher. But absorption is strong just above that gap, so the transition across the least direct gap doesn't describe the edge.", "The polarisations' onsets lie close together: their spread, from where one reaches 1 per μm to where all do, is 0.04 eV.", "Up to 12 eV, the mean ε₂, smoothed by 0.1 eV, has peaks of 1.9 at 4.7 eV, 3.7 at 5.6 eV, 2.7 at 6.3 eV and 0.80 at 7.2 eV.", "The remaining notes are on the crystal's structure and ground state.", "Its volume ends 6% smaller than in the measured structure from which it began. The calculation leaves out thermal and zero-point expansion."]}, "run_times": {"this_property": ["HSE06 single point with band energies (70 atoms, 12 k-points, bands at 5 k-points): 44 s on 32 vCPUs (AMD EPYC).", "r²SCAN+rVV10 single point with independent-particle optics (70 atoms, 30 k-points, 301 bands, k·p interpolation between the k-points): 2.2 min on 16 vCPUs (Intel Xeon).", "r²SCAN+rVV10 single point with independent-particle optics (70 atoms, 30 k-points, 1 k-point for the optics, 117 empty bands): 59 s on 16 vCPUs (AMD EPYC).", "Together these used 75 vCPU-minutes."]}}